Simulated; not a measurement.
{"formula": "LiP5", "space_group": "Pna2_1", "property": "phonon spectrum", "method": {"name": "harmonic phonons by finite displacements in r²SCAN", "program": "The DFT code for the forces and phonopy 4.13 for the interpolation, with our own scripts for the force constants and sums", "known_error": "In our tests of r²SCAN on insulators without moments, the highest optical frequency at Γ, without any longitudinal shift, was typically 1.3% from the measured one (91 crystals) and the entropy at 298 K 1.2% (62), with nine in ten within about 6 and 4%, but one soft polar mode was 30% too low."}, "notes": ["The force constants are from frozen waves at 8 distinct wavevectors, on a superlattice that is at least 13 Å across.", "The LO–TO splitting is from Born charges and ε∞ found by perturbation theory with r²SCAN.", "The sums over the modes are given whether or not the crystal survives to each temperature, and leave out anharmonicity and thermal expansion.", "An instability between the calculated wavevectors could be missed, as could a weak one to a uniform strain.", "The Debye temperature is that of a Debye spectrum with the same mean frequency, and can lie far from the usual one, which rests on the sound waves.", "The dispersion's lines are in the reciprocal axes of the conventional cell, and run from Γ up to the wave that doubles the primitive cell. A point with * is interpolated, which is least sure for the lowest branches, and can make a real mode imaginary. At ζ = 0 the longitudinal modes have their shift for that direction.", "Wavevectors q are in the reciprocal axes of the conventional cell.", "The remaining notes are on the crystal's structure and ground state.", "The gap in r²SCAN is typically 20 to 30% too narrow, by our tests."], "structure": {"cell": {"a": 10.52, "b": 6.689, "c": 6.588}, "sites": [["Li", "4a", 0.0781, 0.0373, 0], ["P", "4a", 0.0854, 0.5836, 0.3738], ["P", "4a", 0.0927, 0.5953, 0.858], ["P", "4a", 0.1304, 0.1105, 0.6306], ["P", "4a", 0.1915, 0.4459, 0.1154], ["P", "4a", 0.1919, 0.4214, 0.6154]], "relaxed_in": "r²SCAN", "starting_structure": "a measured one from the Crystallography Open Database"}, "values": {"has_imaginary_modes": false, "highest_frequency_cm-1": 497, "optical_frequencies_at_gamma_cm-1": [54, 71, 75, 85, 93, 96, 96, 110, 115, 119, 127, 127, 137, 140, 150, 164, 166, 172, 177, 187, 191, 192, 196, 199, 199, 204, 207, 223, 227, 233, 237, 252, 259, 281, 282, 292, 298, 352, 353, 357, 361, 396, 396, 396, 397, 401, 411, 411, 414, 424, 425, 428, 429, 432, 434, 435, 436, 440, 446, 453, 455, 459, 463, 464, 472, 483, 486, 490, 495], "frequencies_at_zone_boundary_cm-1": {"q = (1/2, 0, 0)": [36, 36, 52, 52, 72, 72, 92, 92, 97, 97, 122, 122, 129, 129, 134, 134, 140, 140, 154, 154, 172, 172, 176, 176, 188, 188, 198, 198, 209, 209, 234, 234, 241, 241, 263, 263, 268, 268, 302, 302, 353, 353, 364, 364, 395, 395, 396, 396, 409, 409, 413, 413, 424, 424, 427, 427, 432, 432, 436, 436, 443, 443, 452, 452, 462, 462, 468, 468, 484, 484, 494, 494], "q = (0, 0, 1/2)": [46, 46, 60, 60, 91, 91, 93, 93, 108, 108, 119, 119, 136, 136, 138, 138, 156, 156, 162, 162, 188, 188, 193, 193, 200, 200, 209, 209, 220, 220, 224, 224, 234, 234, 248, 248, 284, 284, 286, 286, 353, 353, 361, 361, 390, 390, 397, 397, 406, 406, 410, 410, 414, 414, 419, 419, 431, 431, 434, 434, 442, 442, 445, 445, 458, 458, 459, 459, 470, 470, 473, 473], "q = (0, 1/2, 0)": [49, 49, 65, 65, 87, 87, 97, 97, 103, 103, 115, 115, 126, 126, 142, 142, 150, 150, 163, 163, 169, 169, 181, 181, 189, 189, 201, 201, 205, 205, 234, 234, 237, 237, 244, 244, 281, 281, 296, 296, 352, 352, 358, 358, 396, 396, 398, 398, 409, 409, 412, 412, 425, 425, 428, 428, 431, 431, 438, 438, 446, 446, 454, 454, 460, 460, 465, 465, 486, 486, 495, 495], "q = (1/2, 0, 1/2)": [49, 49, 49, 49, 89, 89, 89, 89, 108, 108, 108, 108, 147, 147, 147, 147, 162, 162, 162, 162, 177, 177, 177, 177, 204, 204, 204, 204, 224, 224, 224, 224, 251, 251, 251, 251, 283, 283, 283, 283, 356, 356, 356, 356, 394, 394, 394, 394, 407, 407, 407, 407, 417, 417, 417, 417, 433, 433, 433, 433, 443, 443, 443, 443, 460, 460, 460, 460, 470, 470, 470, 470], "q = (0, 1/2, 1/2)": [52, 52, 60, 60, 92, 92, 109, 109, 121, 121, 129, 129, 138, 138, 143, 143, 149, 149, 160, 160, 185, 185, 195, 195, 200, 200, 206, 206, 216, 216, 221, 221, 237, 237, 249, 249, 284, 284, 287, 287, 354, 354, 361, 361, 387, 387, 397, 397, 406, 406, 410, 410, 414, 414, 419, 419, 432, 432, 433, 433, 444, 444, 444, 444, 458, 458, 462, 462, 470, 470, 474, 474], "q = (1/2, 1/2, 0)": [55, 55, 60, 60, 97, 97, 102, 102, 105, 105, 120, 120, 122, 122, 145, 145, 147, 147, 157, 157, 169, 169, 176, 176, 180, 180, 196, 196, 208, 208, 237, 237, 248, 248, 251, 251, 267, 267, 300, 300, 354, 354, 358, 358, 397, 397, 401, 401, 406, 406, 413, 413, 426, 426, 426, 426, 432, 432, 438, 438, 451, 451, 451, 451, 460, 460, 464, 464, 486, 486, 497, 497], "q = (1/2, 1/2, 1/2)": [57, 57, 62, 62, 95, 95, 106, 106, 112, 112, 119, 119, 144, 144, 146, 146, 160, 160, 162, 162, 176, 176, 178, 178, 201, 201, 201, 201, 225, 225, 226, 226, 249, 249, 253, 253, 280, 280, 284, 284, 355, 355, 357, 357, 392, 392, 393, 393, 406, 406, 408, 408, 417, 417, 419, 419, 432, 432, 433, 433, 444, 444, 444, 444, 457, 457, 460, 460, 472, 472, 475, 475]}, "dispersion_cm-1": {"(ζ, 0, 0)": {"ζ = 0": [0, 0, 0, 54, 71, 76, 85, 93, 96, 96, 110, 115, 119, 127, 127, 137, 140, 151, 164, 166, 172, 177, 187, 191, 192, 196, 199, 199, 205, 207, 223, 227, 233, 237, 252, 259, 281, 289, 292, 297, 353, 353, 357, 371, 395, 396, 396, 397, 402, 411, 411, 414, 424, 426, 428, 429, 432, 434, 435, 436, 440, 446, 453, 455, 460, 463, 464, 472, 485, 486, 490, 495], "ζ = 1/4*": [19, 30, 45, 55, 56, 83, 86, 92, 96, 98, 115, 121, 122, 125, 132, 136, 138, 148, 158, 162, 172, 176, 177, 181, 192, 194, 197, 199, 205, 216, 226, 231, 233, 237, 258, 260, 277, 277, 299, 300, 352, 355, 356, 370, 395, 395, 396, 397, 405, 411, 412, 414, 424, 425, 427, 429, 430, 433, 436, 437, 441, 445, 451, 454, 463, 463, 464, 471, 484, 484, 492, 495], "ζ = 1/2": [36, 36, 52, 52, 72, 72, 92, 92, 97, 97, 122, 122, 129, 129, 134, 134, 140, 140, 154, 154, 172, 172, 176, 176, 188, 188, 198, 198, 209, 209, 234, 234, 241, 241, 263, 263, 268, 268, 302, 302, 353, 353, 364, 364, 395, 395, 396, 396, 409, 409, 413, 413, 424, 424, 427, 427, 432, 432, 436, 436, 443, 443, 452, 452, 462, 462, 468, 468, 484, 484, 494, 494]}, "(0, ζ, 0)": {"ζ = 0": [0, 0, 0, 54, 71, 75, 85, 94, 96, 106, 115, 119, 127, 127, 129, 137, 140, 150, 164, 166, 172, 185, 187, 192, 196, 199, 199, 202, 204, 207, 223, 227, 233, 237, 252, 259, 282, 282, 292, 297, 353, 355, 357, 361, 395, 396, 397, 397, 401, 411, 411, 414, 424, 425, 428, 429, 432, 434, 435, 436, 444, 446, 453, 455, 459, 463, 464, 472, 483, 487, 490, 495], "ζ = 1/4*": [32, 32, 53, 54, 82, 85, 89, 94, 95, 106, 112, 118, 121, 134, 136, 141, 142, 150, 160, 167, 171, 180, 188, 188, 191, 192, 197, 204, 204, 210, 222, 234, 236, 238, 247, 254, 281, 282, 293, 297, 352, 354, 358, 359, 396, 397, 397, 399, 401, 412, 412, 414, 424, 426, 427, 430, 430, 433, 437, 437, 444, 449, 451, 455, 458, 463, 463, 469, 484, 487, 492, 496], "ζ = 1/2": [49, 49, 65, 65, 87, 87, 97, 97, 103, 103, 115, 115, 126, 126, 142, 142, 150, 150, 163, 163, 169, 169, 181, 181, 189, 189, 201, 201, 205, 205, 234, 234, 237, 237, 244, 244, 281, 281, 296, 296, 352, 352, 358, 358, 396, 396, 398, 398, 409, 409, 412, 412, 425, 425, 428, 428, 431, 431, 438, 438, 446, 446, 454, 454, 460, 460, 465, 465, 486, 486, 495, 495]}, "(0, 0, ζ)": {"ζ = 0": [0, 0, 0, 54, 73, 75, 88, 93, 96, 96, 110, 115, 119, 127, 128, 137, 140, 150, 164, 166, 172, 177, 188, 191, 192, 196, 199, 199, 204, 207, 223, 227, 233, 237, 255, 259, 281, 282, 294, 297, 353, 353, 360, 361, 395, 396, 396, 397, 401, 411, 412, 414, 424, 425, 428, 429, 432, 434, 435, 436, 440, 446, 453, 455, 459, 463, 464, 472, 483, 486, 490, 495], "ζ = 1/4*": [31, 47, 58, 63, 75, 79, 81, 100, 107, 108, 113, 120, 127, 134, 137, 140, 153, 160, 162, 162, 173, 175, 177, 179, 192, 196, 202, 206, 216, 217, 221, 226, 235, 241, 251, 254, 281, 284, 292, 296, 353, 353, 360, 361, 389, 392, 394, 395, 406, 409, 409, 414, 421, 422, 423, 427, 429, 433, 436, 436, 440, 441, 455, 456, 458, 461, 463, 469, 470, 475, 476, 486], "ζ = 1/2": [46, 46, 60, 60, 91, 91, 93, 93, 108, 108, 119, 119, 136, 136, 138, 138, 156, 156, 162, 162, 188, 188, 193, 193, 200, 200, 209, 209, 220, 220, 224, 224, 234, 234, 248, 248, 284, 284, 286, 286, 353, 353, 361, 361, 390, 390, 397, 397, 406, 406, 410, 410, 414, 414, 419, 419, 431, 431, 434, 434, 442, 442, 445, 445, 458, 458, 459, 459, 470, 470, 473, 473]}}, "density_of_states": {"bin_width_cm-1": 25, "percent_of_modes": [0, 2, 4, 5, 6, 7, 7, 7, 5, 6, 3, 5, 0, 0, 6, 5, 10, 10, 9, 4]}, "mean_frequency_cm-1": 283, "mean_frequency_by_element_cm-1": {"Li": 232, "P": 293}, "debye_temperature_of_the_mean_frequency_K": 542, "widest_gap_cm-1": 50, "branch_groups": [{"branches": 40, "range_cm-1": [0, 302], "kinetic_energy_percent": {"P": 79, "Li": 21}}, {"branches": 4, "range_cm-1": [352, 371], "kinetic_energy_percent": {"Li": 71, "P": 29}}, {"branches": 28, "range_cm-1": [386, 497], "kinetic_energy_percent": {"P": 97}}], "zero_point_energy_meV_per_atom": 52.6, "vibrational_free_energy_meV_per_atom": {"50 K": 52, "100 K": 50, "200 K": 39, "298 K": 18, "600 K": -82, "1000 K": -273}, "vibrational_entropy_J_per_K_mol_atoms": {"50 K": 1.9, "100 K": 6.4, "200 K": 15.8, "298 K": 23.5, "600 K": 39.4, "1000 K": 51.7}, "isochoric_heat_capacity_J_per_K_mol_atoms": {"50 K": 3.9, "100 K": 9.7, "200 K": 17.5, "298 K": 20.9, "600 K": 23.8, "1000 K": 24.5}, "isochoric_specific_heat_at_298_K_J_per_g_K": 0.775, "mean_on_site_force_constant_N_per_m": {"Li": 27, "P": 193}, "rms_displacement_along_one_axis_at_298_K_Å": {"Li": 0.255, "P": 0.104}, "rms_displacement_along_one_axis_at_0_K_Å": {"Li": 0.124, "P": 0.052}, "rms_displacement_by_axis_at_298_K_Å": {"Li": {"a": 0.154, "b": 0.337, "c": 0.239}, "P": {"a": 0.098, "b": 0.109, "c": 0.104}}}, "ground_state": {"method": "r²SCAN", "program": "dft", "energy_above_hull_meV_per_atom": 13, "magnetic_order": "none"}, "notes_on_the_results": {"notes": ["The optical frequencies at Γ are without the shift of the longitudinal modes, which takes none above the highest.", "The zone's boundary is listed only where a wave doubles the cell. The softest mode there has 92% of its kinetic energy on P, and moves the atoms mostly along b. Li moves furthest."]}, "run_times": {"this_property": ["r²SCAN single point (24 atoms, 64 k-points): 27 s on 4 vCPUs (AMD EPYC).", "r²SCAN single point, 164 runs: from 8 s (24 atoms, 64 k-points) to 30 s (48 atoms, 32 k-points) on 16 vCPUs (AMD EPYC), summing to 55 min.", "r²SCAN DFPT permittivity and Born charges with their ground state (24 atoms, 36 k-points, further k-points of its own for the field's response): 72 s on 16 vCPUs (AMD EPYC).", "phonopy, phonon spectrum and thermal properties from given force constants (24 atoms): 5 s on 4 vCPUs (AMD EPYC).", "phonopy, phonon density of states from given force constants (24 atoms): 3 s on 4 vCPUs (AMD EPYC).", "phonopy, phonon dispersion from given force constants (24 atoms): 2 s on 4 vCPUs (AMD EPYC).", "Together these used 15 vCPU-hours."]}}